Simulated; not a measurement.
{"formula": "Mg2AuAlSe4", "space_group": "I-42m", "property": "orbital make-up of the electronic states", "method": {"name": "r²SCAN+rVV10, with Löwdin's projections of the states", "program": "our DFT code", "known_error": "In our tests on 61 crystals, our DFT code and VASP agreed within 0.05 eV on a centre and 1 point on a share nine times in ten, but another choice of orbitals often changes a share by 10 to 60% of itself, and typically moves a centre by 0.1 eV, or by 0.3 for an early metal's d and 0.7 for a metal's p."}, "notes": ["Our DFT code projects the states on free atoms' orbitals, made orthogonal by Löwdin's method, and our own script averages over energy, so counts and shares are approximate.", "A shell's centre is the mean energy of the middle 80% of its filled states, over all its element's atoms, and its marks are the means around their 10% and 90% points. Its count includes its share of the bonds, so a formally empty shell has one too.", "Energies are from the valence-band top, and states are counted down to −12 eV, or −17 for Al 3p and Se 4p. A shell may have gaps between its marks, so its centre is a mean and needn't be a level. Weight in a distant band can pull a mark far out, and the centre too.", "The shares of the highest filled and the lowest empty state are means over any states that are degenerate with them. Those within 0.3 eV can differ, since a flatter band nearby can outweigh that state.", "These states are calculated without spin–orbit coupling, which would split Au 5d and Se 4p.", "The remaining notes are on the crystal's structure and ground state.", "The gap in r²SCAN+rVV10 is typically 20 to 30% too narrow, by our tests."], "caution": "Some of these results are doubtful; see the notes after them.", "structure": {"cell": {"a": 5.92, "c": 11.374}, "sites": [["Mg", "4d", 0, 0.5, 0.25], ["Au", "2a", 0, 0, 0], ["Al", "2b", 0, 0, 0.5], ["Se", "8i", 0.2324, 0.2324, 0.3783]], "relaxed_in": "r²SCAN+rVV10", "starting_structure": "a calculated one from the Alexandria database"}, "values": {"filled_shells": {"Au 5d": {"electrons_per_atom": 9.8, "centre_eV": -2.45, "lower_mark_eV": -3.9, "upper_mark_eV": -0.5}, "Al 3p": {"electrons_per_atom": 1.7, "centre_eV": null, "lower_mark_eV": null, "upper_mark_eV": -1.8}, "Se 4p": {"electrons_per_atom": 5.0, "centre_eV": -2.7, "lower_mark_eV": -4.6, "upper_mark_eV": -0.6}}, "shares_within_0.3_eV_of_the_valence_band_top_percent": {"Se 4p": 62, "Au 5d": 32, "the rest": 6}, "shares_within_0.3_eV_of_the_conduction_band_bottom_percent": {"Se 4p": 9, "Au 5d": 1, "the rest": 89}, "shares_of_the_highest_filled_state_percent": {"Se 4p": 62, "Au 5d": 32, "the rest": 6}, "shares_of_the_lowest_empty_state_percent": {"Se 4p": 4, "Au 5d": 1, "the rest": 95}}, "ground_state": {"method": "r²SCAN+rVV10", "program": "our DFT code", "energy_above_hull_meV_per_atom": 74, "magnetic_order": "none"}, "notes_on_the_results": {"notes": ["Part of Al 3p lies far down, among the s bands, which pull its lower mark down to −12.8 eV, and can pull its centre too, which comes out at −6.35 eV, so neither is given as a value.", "The rest of the states lies in shells that aren't named, such as most elements' outer s, or in no orbital, as between the atoms. At the conduction-band bottom it is so large that the named shells are a poor description. Most metals' empty p shells aren't projected on, so their neighbours' counts and shares take in part of that weight."]}, "run_times": {"this_property": ["Our DFT code, r²SCAN+rVV10 single point with density of states (8 atoms, 5×5×5 k-mesh, 11×11×11 k-mesh for the density of states): 23 s on 16 vCPUs (AMD EPYC)."]}}